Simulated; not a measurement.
{"material": "amorphous Ge₆Te₈₃Se₁₁", "family": "selector and phase-change alloys", "design": {"base": "Te", "second": "Se", "second_percent": 11, "third": "Ge", "third_percent": 6, "fourth": null, "fourth_percent": 0}, "nominal_atomic_percent": {"Ge": 6.0, "Se": 11.0, "Te": 83.0}, "method": "One cell of this glass, which learned potentials quenched from the melt and DFT then relaxed. One cell's values scatter about the glass's. The melts were cooled under a load, which was chosen to bring six trial glasses near their measured densities. So fast a quench leaves more disorder than a real glass has, and the composition may really crystallise or unmix. VASP then calculated the cells in r²SCAN+rVV10 at one k-point, without spin. A cell counts as relaxed if no force is over 0.15 eV/Å. A learned potential proposes how the ions follow a strain or a field, and directions in which it slides are pinned. That can leave one cell's modulus a fifth too high. The moduli are Voigt's averages, an upper bound. Neighbours are counted within 0.4 Å of the sum of their covalent radii but not across four-membered rings, and their means are over the atoms. The mean bond length averages each kind of bond's median. The formation energy is from the elements' crystals and molecules, whose runs had their own cutoff and k-meshes, with no correction. The electrons' responses are plain r²SCAN's. The spectrum is of independent electrons on a finer mesh, with the empty bands raised by HSE06's shift. Tauc's line is fitted where α is 100,000 to 400,000 per cm. The index is at 1550 nm, from that spectrum alone. The index leaves out the defects' absorption, below the Tauc gap or under 0.25 eV in r²SCAN. A nearly gapless cell's index can be a fifth from the others'.", "check_against_measurements": {"summary": "Against measurements on chalcogenide films and glasses, this method's mean error, and its root-mean-square error in a change, were: density 3% low and 4% (32 cases, and 1 with no value); Young's modulus 14% low and 20% (32 cases); index 7% high and 11% (18 cases); dielectric constant κ 4% high and 24% (8 cases, and 2 with no value); Tauc gap 22% low and 29% (27 cases). Over amorphous materials of all sorts, they were 1% high and 2% for 50 bond lengths, and 1% high and 13% for 53 coordination numbers. Between like materials the Tauc gap did no better than predicting no change. There were too few cases to judge dielectric constant κ. No formation energy or thermal conductivity was compared.", "properties": {"density": {"bar": "met", "least_change_taken_as_resolved": "10%"}, "Young's modulus": {"bar": "missed, with an error in a change of 20%, against a bar of 13% and 44% for predicting no change", "least_change_taken_as_resolved": "22%"}, "refractive index": {"bar": "missed, with an error in a change of 11%, against a bar of 3.5% and 22% for predicting no change", "least_change_taken_as_resolved": "13%"}, "mean bond length": {"bar": "missed, with an error in a change of 2.7% among films, against a bar of 2% and 22% for predicting no change", "least_change_taken_as_resolved": "4%"}, "mean coordination number": {"bar": "missed, with an error in a change of 13% (15% among films), against a bar of 10% and 69% for predicting no change", "least_change_taken_as_resolved": "17%"}}, "failed": {"Tauc gap, between like materials": "an error in a change of 29%, against a bar of 9% and 24% for predicting no change"}}, "atoms_in_the_cell": {"Ge": 6, "Se": 11, "Te": 83}, "density_g_per_cm3": 5.615, "youngs_modulus_gpa": 22.598, "mean_coordination": 2.34, "mean_bond_length_angstrom": 2.75, "formation_energy_ev_per_atom": 0.073, "bulk_modulus_gpa": 17.128, "shear_modulus_gpa": 8.827, "failures": [], "structure_from_the_learned_potential": {"cubic_cell_side_angstrom": 15.077, "positions_angstrom": {"Ge": [[6.09, 6.136, 14.582], [7.08, 1.643, 2.975], [1.822, 13.379, 12.624], [0.856, 3.338, 2.134], [3.71, 10.556, 11.406], [2.6, 5.056, 14.62]], "Se": [[2.266, 11.321, 9.684], [3.146, 8.332, 12.031], [2.887, 7.284, 6.26], [4.967, 7.88, 0.595], [13.913, 2.162, 2.213], [0.602, 13.967, 14.569], [0.353, 5.631, 2.216], [4.61, 4.721, 13.391], [1.978, 2.804, 0.113], [2.152, 2.9, 4.075], [3.604, 11.967, 13.358]], "Te": [[9.903, 6.366, 4.638], [12.477, 14.13, 3.015], [10.782, 2.563, 4.218], [7.562, 7.33, 12.768], [12.814, 3.554, 0.223], [6.055, 13.597, 1.346], [7.626, 0.83, 6.607], [9.689, 10.812, 9.883], [10.306, 14.877, 4.717], [8.482, 10.165, 1.865], [10.706, 9.517, 13.61], [12.024, 10.449, 1.032], [12.513, 0.719, 7.438], [4.13, 9.463, 6.691], [2.909, 6.417, 1.754], [0.789, 5.919, 12.969], [0.658, 9.623, 14.407], [1.68, 14.427, 3.076], [13.016, 12.949, 7.467], [10.147, 7.166, 8.01], [13.854, 8.345, 0.799], [14.522, 2.35, 12.328], [4.471, 7.266, 10.084], [7.022, 13.8, 12.716], [7.404, 4.696, 1.284], [0.164, 11.937, 11.244], [3.688, 14.912, 0.907], [9.906, 4.216, 8.827], [11.423, 5.317, 2.374], [1.179, 13.972, 7.595], [13.401, 13.204, 13.561], [1.359, 10.987, 5.397], [11.036, 8.882, 4.346], [5.861, 10.672, 2.789], [0.161, 8.805, 8.484], [11.64, 13.117, 10.066], [12.471, 0.906, 13.816], [6.246, 10.718, 10.788], [6.77, 8.533, 6.11], [2.599, 0.294, 11.126], [8.319, 4.453, 11.399], [6.092, 7.91, 3.372], [6.718, 9.923, 13.49], [5.077, 4.691, 5.291], [1.882, 4.077, 11.237], [2.473, 10.623, 1.246], [15.027, 0.594, 10.16], [6.425, 14.469, 4.09], [10.031, 12.172, 13.225], [8.119, 8.254, 9.545], [10.489, 0.549, 9.425], [12.282, 3.531, 10.582], [9.347, 1.237, 1.654], [2.48, 5.94, 8.762], [11.132, 5.247, 13.216], [5.372, 12.3, 8.062], [13.024, 11.501, 3.664], [9.392, 0.264, 12.818], [6.438, 5.96, 7.316], [13.78, 5.795, 10.038], [7.582, 3.393, 4.925], [11.88, 3.625, 6.635], [9.445, 12.586, 0.994], [5.36, 0.885, 12.503], [3.316, 12.709, 4.508], [10.677, 10.096, 7.178], [13.777, 8.215, 4.417], [8.559, 2.525, 14.383], [1.971, 9.033, 3.403], [0.397, 3.04, 7.607], [14.638, 14.555, 5.301], [8.885, 11.742, 5.536], [13.792, 6.969, 6.925], [0.73, 4.653, 5.362], [6.286, 1.173, 9.826], [5.289, 2.697, 1.461], [3.502, 0.188, 6.895], [10.048, 6.679, 0.333], [12.915, 9.801, 9.628], [7.927, 13.194, 7.76], [12.31, 7.688, 11.592], [3.068, 2.586, 8.211], [5.988, 3.899, 9.929]]}}, "structure_relaxed_by_dft": {"cubic_cell_side_angstrom": 15.209, "positions_angstrom": {"Ge": [[6.099, 6.403, 14.6], [7.179, 1.675, 2.897], [1.668, 13.457, 12.864], [0.871, 3.203, 1.942], [3.554, 10.684, 11.493], [2.605, 5.09, 14.643]], "Se": [[1.804, 11.41, 9.982], [3.036, 8.46, 12.199], [3.157, 7.736, 6.286], [4.929, 8.007, 0.617], [14.217, 1.74, 2.167], [0.755, 14.187, 14.933], [0.239, 5.468, 2.009], [4.632, 4.945, 13.398], [2.094, 2.759, 15.162], [2.224, 2.862, 3.903], [3.657, 12.187, 13.38]], "Te": [[9.909, 6.911, 5.199], [12.041, 14.151, 3.007], [10.758, 2.76, 3.837], [7.643, 7.647, 12.816], [12.771, 2.979, 0.435], [6.711, 13.849, 1.161], [7.577, 0.983, 6.704], [9.681, 10.728, 10.161], [10.323, 15.009, 5.162], [8.36, 9.809, 0.793], [11.091, 9.839, 13.632], [12.676, 10.559, 0.845], [12.277, 0.536, 7.054], [4.688, 9.724, 6.793], [2.744, 6.459, 1.634], [0.652, 5.699, 13.038], [1.485, 9.86, 14.841], [1.62, 14.118, 3.22], [12.988, 12.972, 7.327], [10.415, 7.264, 7.98], [14.454, 8.453, 0.413], [14.44, 2.189, 12.056], [4.222, 7.47, 10.143], [6.818, 13.98, 12.737], [7.566, 5.12, 1.147], [15.191, 11.795, 11.782], [4.311, 15.159, 0.682], [10.174, 4.266, 8.213], [12.118, 5.078, 2.553], [0.482, 13.775, 7.404], [13.486, 13.394, 14.55], [1.465, 11.173, 5.922], [11.09, 9.49, 4.35], [6.551, 10.384, 2.849], [0.087, 8.861, 8.146], [11.481, 12.876, 10.751], [12.531, 0.819, 13.606], [5.926, 10.628, 10.5], [7.03, 8.326, 6.006], [2.342, 0.14, 11.147], [8.58, 4.723, 11.864], [5.962, 7.711, 3.361], [6.877, 10.34, 13.282], [5.111, 4.62, 5.188], [1.965, 3.95, 11.277], [2.378, 10.9, 1.965], [14.921, 0.292, 10.027], [6.851, 14.539, 3.99], [10.387, 12.541, 13.737], [8.165, 7.845, 9.44], [10.23, 0.115, 10.36], [12.218, 3.402, 10.346], [9.415, 1.48, 1.549], [2.269, 5.786, 9.185], [11.44, 5.44, 13.4], [4.855, 13.447, 8.8], [13.189, 11.731, 3.777], [9.117, 0.347, 12.903], [6.355, 5.891, 7.334], [13.776, 5.654, 9.984], [7.667, 3.452, 4.839], [12.131, 3.647, 6.383], [9.734, 12.205, 1.453], [5.057, 0.857, 12.686], [3.475, 12.679, 4.734], [10.554, 10.497, 7.461], [13.729, 8.427, 4.159], [8.556, 3.3, 14.438], [1.98, 8.912, 4.147], [0.653, 3.046, 7.563], [0.705, 0.547, 5.247], [8.036, 11.67, 6.247], [13.943, 7.009, 6.54], [0.843, 4.648, 5.274], [6.15, 1.53, 9.943], [5.207, 2.527, 1.425], [3.581, 15.16, 7.018], [11.052, 6.791, 0.578], [13.0, 9.769, 9.385], [7.626, 13.622, 8.186], [12.356, 7.558, 11.49], [3.348, 2.458, 8.415], [6.235, 4.243, 10.362]]}}, "run_times": ["melt and quench on a learned NEP in LAMMPS, and an anneal on PET-MAD-S 1.6, 6 runs (100 atoms): 1,014 to 1,078 s each on 4 vCPUs (AMD EPYC).", "r²SCAN+rVV10 relaxation in VASP, 6 runs (100 atoms): 940 to 3,021 s each on 16 vCPUs (AMD EPYC, Intel Xeon).", "a step, with no result, 4 runs: 93 to 14,405 s each on 16 vCPUs (AMD EPYC, Intel Xeon).", "r²SCAN+rVV10 elastic constants in VASP, 6 runs (100 atoms): 1,149 to 1,672 s each on 16 vCPUs (AMD EPYC, Intel Xeon).", "HSE06 levels in VASP, 4 runs (100 atoms): 207 to 338 s each on 16 vCPUs (AMD EPYC, Intel Xeon).", "r²SCAN optical spectrum in VASP, 4 runs (100 atoms): 597 to 1,190 s each on 16 vCPUs (AMD EPYC)."]}